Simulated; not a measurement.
{"formula": "FePt2O6", "space_group": "P-31m", "property": "Bader charges", "method": {"name": "r²SCAN, with Bader's analysis of the density", "program": "our DFT code", "known_error": "In our tests on over 100 crystals, our DFT code's and VASP's mean charges of an element differed by 0.01 e in the median, and by about 0.3 e at most, in perchlorates, where our DFT code's match a calculation with all the electrons."}, "notes": ["A Bader charge is not an oxidation state: in a salt it's usually smaller, and in an alloy it also counts how the atoms share the space.", "Our own script averages the atoms' charges, and gives any maximum of the density on a bond between two like atoms of a non-metal or metalloid to those atoms.", "Electrons between the atoms, as in an electride, count as an atom's unless the density has a maximum there.", "The values leave out spin–orbit coupling.", "The remaining notes are on the crystal's structure and ground state.", "Without a U, r²SCAN can turn an insulating oxide or halide with moments into a metal.", "r²SCAN can give a metal moments that are too large, or that the real one lacks, and can choose the wrong order."], "caution": "The crystal's structure or ground state is in some doubt; see the notes after the results.", "values": {"mean_charges_e": {"Fe": 1.88, "Pt": 1.75, "O": -0.9}, "mean_basin_volumes_Å3": {"Fe": 8.1, "Pt": 11.8, "O": 10.7}}, "structure": {"cell": {"a": 5.107, "c": 4.249}, "sites": [["Fe", "1a", 0, 0, 0], ["Pt", "2d", "1/3", "2/3", 0.5], ["O", "6k", 0.34, 0, 0.251]], "relaxed_in": "r²SCAN", "starting_structure": "a calculated one from the Alexandria database"}, "ground_state": {"method": "r²SCAN", "program": "our DFT code", "energy_above_hull_meV_per_atom": 101, "magnetic_order": "ferrimagnetic"}, "notes_on_the_results": {"notes": ["The remaining notes are on the crystal's structure and ground state.", "The Fe ions lie on a symmetry axis and, by a rough count from the net moment, may have their d level partly filled. Uniform strains that split it led to no clearly lower state, but no run started from a Jahn–Teller distortion that alternates from ion to ion. So r²SCAN could have missed a gap that needs such a distortion, or an order of the orbitals or charges.", "Spin–orbit coupling takes the ground state's density of states at the Fermi level from 0.43 to 0.65 per eV per atom. So large a change may come from a sharp peak, and is then unreliable."]}, "run_times": {"this_property": ["Our DFT code, r²SCAN single point with Bader charges (18 atoms, 600 k-points, spin-polarised): 39 s on 16 vCPUs (AMD EPYC)."]}}